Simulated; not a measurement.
{"formula": "Ag3SiF8", "space_group": "C222", "property": "magnetic ground state among collinear orders", "method": {"name": "r²SCAN", "program": "dft", "known_error": "On oxides and halides that come out as metals without a U in our tests, it told rightly whether a magnet has a net moment or is an antiferromagnet in 25 of 44, and gave moments to 32 of 38 that have no magnetic order. Its competing phases and elements may have used any of our builds. Put on one zero, their energies agreed within 0.13 meV per atom in nine of ten, but about one magnetic run in fifty ended in another state."}, "notes": ["The moments are spins alone, and a site's is that within a sphere whose radius is about 0.4 of its atom's shortest bond.", "A label such as Ag1 counts that element's sites, in the structure's order.", "Without a U, r²SCAN can turn an insulating oxide or halide with moments into a metal.", "r²SCAN can give a metal moments that are too large, or that the real one lacks, and can choose the wrong order."], "caution": "Some of these results are doubtful; see the notes after them.", "values": {"magnetic_order": "ferromagnetic", "kind_of_order_is_decided_in_this_method": false, "net_moment_μB_per_formula_unit": 1.0, "magnetisation_T": 0.059, "site_moments_μB": {"Ag1": 0.23, "Ag2": 0.21, "F1": 0.13}, "spin_polarisation_at_fermi_level_percent": -98, "whole_band_gap_of_the_insulating_spin_eV": 2.66, "list_of_orders": [{"order": "parallel spins", "energy_meV_per_magnetic_atom": 0}, {"order": "spins opposed in none of the Ag1–Ag2 pairs at 3.40 Å, all of the Ag2–Ag2 pairs at 4.40 Å and none of the Ag1–Ag2 pairs at 5.19 Å", "energy_meV_per_magnetic_atom": 1.5}, {"order": "spins opposed in half of the Ag1–Ag2 pairs at 3.40 Å, none of the Ag2–Ag2 pairs at 4.40 Å and half of the Ag1–Ag2 pairs at 5.19 Å", "energy_meV_per_magnetic_atom": 3.2}]}, "structure": {"cell": {"a": 5.55, "b": 10.488, "c": 6.731}, "sites": [["Ag", "2a", 0, 0, 0], ["Ag", "4k", 0.25, 0.25, 0.7534], ["Si", "2d", 0, 0, 0.5], ["F", "4g", 0, 0.206, 0], ["F", "4h", 0, 0.1652, 0.5], ["F", "8l", 0.2143, 0.0032, 0.6771]], "relaxed_in": "r²SCAN", "starting_structure": "a calculated one from the Alexandria database"}, "ground_state": {"method": "r²SCAN", "program": "dft", "energy_above_hull_meV_per_atom": 63}, "notes_on_the_results": {"notes": ["By their coarse meshes of k-points, the list's energies can be several meV off.", "The polarisation is averaged over about 0.1 eV, and is negative since it favours the minority spin.", "In a separate calculation of its elastic constants at 0 K, a strain lowered the structure's energy, so it came out mechanically unstable. These values are for it undistorted.", "The magnetic order is undecided, since the lowest states are too close to rank with confidence. One of them has opposed spins and no net moment, and the values are for another. The pairs that F bridges at over 140° are Ag–F–Ag at 4.33 Å (156°).", "This is the lowest state found from 11 collinear starts. The list's distances and energies, per Ag, are from rougher runs with fewer k-points, on the structure relaxed from parallel spins. With the full k-points, and relaxed only where that promised a gain, the best other state lies 1.5 meV per Ag higher. The list leaves out further states, from +4.7 up.", "The ground state's Fermi level lies about 0.5 eV below a gap of about 2.1 eV, with 1 hole between them for every 12 atoms. It is a half-metal, with its gap in the majority spin."]}}